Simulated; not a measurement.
{"formula": "In3AlF6", "space_group": "Fm-3m", "property": "band gap", "method": {"name": "HSE06, without phonons or spin–orbit coupling, but for the values that name the coupling", "program": "dft", "known_error": "In our tests on 31 oxides and halides of Zn, Cd, Ga, In, Ge, Sn or Sb, HSE06's gap was nearly always narrower than the measured one, by 0.55 eV on average."}, "values": {"band_gap_eV": 3.01, "gap_type": "indirect", "valence_top_at": "Γ", "conduction_bottom_at": "W", "least_direct_gap_eV": 3.32, "least_direct_gap_at": "W", "band_gap_with_spin_orbit_eV": 2.98}, "structure": {"cell": {"a": 8.784}, "sites": [["In", "4a", 0, 0, 0], ["In", "8c", 0.25, 0.25, 0.25], ["Al", "4b", 0.5, 0.5, 0.5], ["F", "24e", 0.2937, 0, 0]], "relaxed_in": "r²SCAN", "starting_structure": "a calculated one from the Alexandria database"}, "ground_state": {"method": "r²SCAN", "program": "dft", "energy_above_hull_meV_per_atom": 113, "band_gap_eV": 2.53, "magnetic_order": "none"}, "notes_on_the_results": {"notes": ["The gap with spin–orbit coupling is HSE06's, less the 0.03 eV that the coupling takes from the gap in r²SCAN on this structure."]}, "run_times": {"this_property": ["HSE06 single point (10 atoms, 4×4×4 k-mesh): 8 s on 16 vCPUs (AMD EPYC).", "r²SCAN+SOC single point with band energies (10 atoms, 4×4×4 k-mesh, with a search for the band edges over many further k-points): 5 s on 16 vCPUs (AMD EPYC).", "Together these used 3.5 vCPU-minutes.", "Of these, the runs added for a study of the band edges with spin–orbit coupling (methods run: r²SCAN+SOC) used 80 vCPU-seconds.", "A calculation may also rest on runs that weren't added for it."]}}